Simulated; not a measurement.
{"series": "Capture at the (+5/+4) level of C on an anion's site, in several hosts", "what_changes": "the host", "about": "These values are gathered from the members' own records, and the series may have further members that aren't given here. A pair of members is compared in the methods that have both. The methods disagree on it if two put it in opposite orders, each by more than any stated margin, and it's otherwise too close to tell if one is within that margin. Signs are counted likewise. A percentage is null where the mean size is within the margin. Agreement between methods doesn't show that they're right.", "quantities": [{"quantity": "the level above the valence band, in eV", "methods_and_checks": ["DFT, in supercells of 120 to 224 sites, with the screened hybrid HSE06, r²SCAN with 1/ε∞ of exact exchange (DD-r²SCAN), the middle-range hybrid HISS and plain r²SCAN. Each has its own band edges and its own curves, along the line between the two charges' minima. A small v is a vacancy. HSE06's levels passed their lab check, missing 55 measured ones, mostly in Si, Ge and GaN, by 0.13 eV on average (10% of the gap), while HISS's and r²SCAN's failed it. HSE06's differences within a host missed by 0.14 eV, nearly their own mean size, its only three in oxides were about 0.4 eV too shallow, and no gate oxide or silicon nitride was checked."], "members": [{"member": "C_O in β-Ga₂O₃", "note": "Its own record has further notes. In C_O(+5), C has left its site. In C_O(+4), C has left its site. It's outside the gap in r²SCAN. The search for starts, in HSE06 or r²SCAN, met a state well under its own lowest C_O(+5), at this charge or another, in which the host had rearranged further or another defect had formed. That state wasn't taken as a start.", "HSE06": 0.54, "DD-r²SCAN": 1.37, "HISS": 1.23, "r²SCAN": -0.3}, {"member": "C_O in Hf₀.₅Zr₀.₅O₂ in hafnia's polar orthorhombic form, with Hf and Zr in alternate (001) planes", "note": "+5 is never the stable charge. Its own record has further notes. At charges of +5 and above the search for structures is much less sure in this polar host. In C_O(+5), C has left its site. In C_O(+4), C has left its site.", "HSE06": 1.78, "DD-r²SCAN": 2.16, "HISS": 2.31, "r²SCAN": 1.02}, {"member": "C_O in monoclinic HfO₂", "note": "It lies on site 2 of O's 2 kinds (3 Hf at a mean 2.08 Å in the crystal). +5 is never the stable charge. Its own record has further notes. In C_O(+5), C has left its site. In C_O(+4), C has left its site.", "HSE06": 1.38, "DD-r²SCAN": 1.81, "HISS": 1.95, "r²SCAN": 0.57}, {"member": "C_O in polar orthorhombic HfO₂", "note": "It lies on site 2 of O's 2 kinds (4 Hf at a mean 2.18 Å in the crystal). +5 is never the stable charge. Its own record has further notes. At charges of +5 and above the search for structures is much less sure in this polar host. In C_O(+5), C has left its site. In C_O(+4), C has left its site.", "HSE06": 1.63, "DD-r²SCAN": 2.01, "HISS": 2.17, "r²SCAN": 0.83}, {"member": "C_O in rock-salt MgO", "note": "+5 is never the stable charge. Its own record has further notes. In C_O(+5), C has left its site. In C_O(+4), C has left its site. It's outside the gap in r²SCAN.", "HSE06": 0.04, "DD-r²SCAN": 1.15, "HISS": 0.64, "r²SCAN": -0.83}], "agreement": {"margin": 0.03, "all methods": {"on_each_member's_sign": {"agree": 3, "disagree": 2}, "on_each_pair's_order": {"agree": 10, "disagree": 0}}, "DD-r²SCAN against HSE06": {"on_each_member's_sign": {"agree": 5, "disagree": 0}, "on_each_pair's_order": {"agree": 10, "disagree": 0}, "mean_difference": 0.626, "mean_absolute_difference_as_percent_of_the_mean_size": 58.3, "mean_absolute_difference_in_changes_between_members_as_percent_of_their_mean_size": 41.8}, "HISS against HSE06": {"on_each_member's_sign": {"agree": 5, "disagree": 0}, "on_each_pair's_order": {"agree": 10, "disagree": 0}, "mean_difference": 0.586, "mean_absolute_difference_as_percent_of_the_mean_size": 54.6, "mean_absolute_difference_in_changes_between_members_as_percent_of_their_mean_size": 8.3}, "r²SCAN against HSE06": {"on_each_member's_sign": {"agree": 3, "disagree": 2}, "on_each_pair's_order": {"agree": 10, "disagree": 0}, "mean_difference": -0.816, "mean_absolute_difference_as_percent_of_the_mean_size": 76.0, "mean_absolute_difference_in_changes_between_members_as_percent_of_their_mean_size": 5.7}}}, {"quantity": "the mean of the two charges' relaxation energies, in eV", "methods_and_checks": ["DFT, in supercells of 120 to 224 sites, with the screened hybrid HSE06, r²SCAN with 1/ε∞ of exact exchange (DD-r²SCAN), the middle-range hybrid HISS and plain r²SCAN. Each has its own band edges and its own curves, along the line between the two charges' minima. A small v is a vacancy. These missed their lab check: 20 in HSE06, mostly in GaN, were too large by 0.17 eV on average (53% of their mean), as an offset and not a factor, though changes within a host were good to 28%."], "members": [{"member": "C_O in β-Ga₂O₃", "note": "Its own record has further notes. In C_O(+5), C has left its site. In C_O(+4), C has left its site. r²SCAN's rests on an extended curve.", "HSE06": 1.8, "DD-r²SCAN": 1.94, "HISS": 2.04, "r²SCAN": 1.59}, {"member": "C_O in Hf₀.₅Zr₀.₅O₂ in hafnia's polar orthorhombic form, with Hf and Zr in alternate (001) planes", "note": "+5 is never the stable charge. Its own record has further notes. At charges of +5 and above the search for structures is much less sure in this polar host. In C_O(+5), C has left its site. In C_O(+4), C has left its site.", "HSE06": 1.56, "DD-r²SCAN": 1.62, "HISS": 1.69, "r²SCAN": 1.46}, {"member": "C_O in monoclinic HfO₂", "note": "It lies on site 2 of O's 2 kinds (3 Hf at a mean 2.08 Å in the crystal). +5 is never the stable charge. Its own record has further notes. In C_O(+5), C has left its site. In C_O(+4), C has left its site. HSE06's, DD-r²SCAN's and r²SCAN's rest on an extended curve.", "HSE06": 2.72, "DD-r²SCAN": 2.9, "HISS": 3.02}, {"member": "C_O in polar orthorhombic HfO₂", "note": "It lies on site 2 of O's 2 kinds (4 Hf at a mean 2.18 Å in the crystal). +5 is never the stable charge. Its own record has further notes. At charges of +5 and above the search for structures is much less sure in this polar host. In C_O(+5), C has left its site. In C_O(+4), C has left its site.", "HSE06": 1.61, "DD-r²SCAN": 1.68, "HISS": 1.75, "r²SCAN": 1.49}, {"member": "C_O in rock-salt MgO", "note": "+5 is never the stable charge. Its own record has further notes. In C_O(+5), C has left its site. In C_O(+4), C has left its site. r²SCAN's rests on an extended curve.", "HSE06": 1.7, "DD-r²SCAN": 1.85, "r²SCAN": 1.63}]}, {"quantity": "the classical barrier to capturing an electron, in eV, where the level is in the gap and the curves give one under 2.5", "methods_and_checks": ["DFT, in supercells of 120 to 224 sites, with the screened hybrid HSE06, r²SCAN with 1/ε∞ of exact exchange (DD-r²SCAN), the middle-range hybrid HISS and plain r²SCAN. Each has its own band edges and its own curves, along the line between the two charges' minima. A small v is a vacancy. These missed their lab check: half of 16 in HSE06 were 0.12 to 2.3 eV where the measured activation energy is under 0.09, so a high one doesn't show that the real capture is slow."], "members": [{"member": "C_O in β-Ga₂O₃", "note": "Its own record has further notes. In C_O(+5), C has left its site. In C_O(+4), C has left its site."}, {"member": "C_O in Hf₀.₅Zr₀.₅O₂ in hafnia's polar orthorhombic form, with Hf and Zr in alternate (001) planes", "note": "+5 is never the stable charge. Its own record has further notes. At charges of +5 and above the search for structures is much less sure in this polar host. In C_O(+5), C has left its site. In C_O(+4), C has left its site. HSE06's rests on an extended curve."}, {"member": "C_O in monoclinic HfO₂", "note": "It lies on site 2 of O's 2 kinds (3 Hf at a mean 2.08 Å in the crystal). +5 is never the stable charge. Its own record has further notes. In C_O(+5), C has left its site. In C_O(+4), C has left its site. HSE06's is not found, as the level stops moving."}, {"member": "C_O in polar orthorhombic HfO₂", "note": "It lies on site 2 of O's 2 kinds (4 Hf at a mean 2.18 Å in the crystal). +5 is never the stable charge. Its own record has further notes. At charges of +5 and above the search for structures is much less sure in this polar host. In C_O(+5), C has left its site. In C_O(+4), C has left its site. r²SCAN's rests on an extended curve."}, {"member": "C_O in rock-salt MgO", "note": "+5 is never the stable charge. Its own record has further notes. In C_O(+5), C has left its site. In C_O(+4), C has left its site. HSE06's is over 2.5."}]}, {"quantity": "the classical barrier to capturing a hole, in eV, where the level is in the gap and the curves give one under 2.5", "methods_and_checks": ["DFT, in supercells of 120 to 224 sites, with the screened hybrid HSE06, r²SCAN with 1/ε∞ of exact exchange (DD-r²SCAN), the middle-range hybrid HISS and plain r²SCAN. Each has its own band edges and its own curves, along the line between the two charges' minima. A small v is a vacancy. These missed their lab check: half of 16 in HSE06 were 0.12 to 2.3 eV where the measured activation energy is under 0.09, so a high one doesn't show that the real capture is slow."], "members": [{"member": "C_O in β-Ga₂O₃", "note": "Its own record has further notes. In C_O(+5), C has left its site. In C_O(+4), C has left its site.", "DD-r²SCAN": 0.01, "HISS": 0.03}, {"member": "C_O in Hf₀.₅Zr₀.₅O₂ in hafnia's polar orthorhombic form, with Hf and Zr in alternate (001) planes", "note": "+5 is never the stable charge. Its own record has further notes. At charges of +5 and above the search for structures is much less sure in this polar host. In C_O(+5), C has left its site. In C_O(+4), C has left its site.", "HSE06": 0.01, "DD-r²SCAN": 0.06, "HISS": 0.07, "r²SCAN": 0.03}, {"member": "C_O in monoclinic HfO₂", "note": "It lies on site 2 of O's 2 kinds (3 Hf at a mean 2.08 Å in the crystal). +5 is never the stable charge. Its own record has further notes. In C_O(+5), C has left its site. In C_O(+4), C has left its site. DD-r²SCAN's and r²SCAN's rest on an extended curve."}, {"member": "C_O in polar orthorhombic HfO₂", "note": "It lies on site 2 of O's 2 kinds (4 Hf at a mean 2.18 Å in the crystal). +5 is never the stable charge. Its own record has further notes. At charges of +5 and above the search for structures is much less sure in this polar host. In C_O(+5), C has left its site. In C_O(+4), C has left its site.", "HSE06": 0.0, "DD-r²SCAN": 0.03, "HISS": 0.04, "r²SCAN": 0.07}, {"member": "C_O in rock-salt MgO", "note": "+5 is never the stable charge. Its own record has further notes. In C_O(+5), C has left its site. In C_O(+4), C has left its site.", "DD-r²SCAN": 0.07}]}]}